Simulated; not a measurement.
{"formula": "PbHgMnCl6", "space_group": "P-31c", "property": "magnetic ground state among collinear orders", "method": {"name": "r²SCAN+U+rVV10 (U = 1.7 eV on Mn)", "program": "dft", "known_error": "On oxides and halides with a U in our tests, it told rightly whether a magnet has a net moment or is an antiferromagnet in 158 of 184, missed measured ordered moments by 0.3 μB on average, and gave an order to 10 of 11 that really have none. Its competing phases and elements may have used any of our builds. Put on one zero, their energies agreed within 0.13 meV per atom in nine of ten, but about one magnetic run in fifty ended in another state."}, "notes": ["The moments are spins alone, and a site's is that within a sphere whose radius is about 0.4 of its atom's shortest bond.", "The values with spin–orbit coupling rest on a further run, with no atom moved and the spins started along c. All the others leave it out.", "In our tests on five chlorides and bromides, the gap in r²SCAN with a U was up to 1.5 eV too narrow.", "With spin–orbit coupling a gap in r²SCAN+U+rVV10 is usually too narrow, so it needn't be nearer the real one than the gap without."], "caution": "Some of these results are doubtful; see the notes after them.", "values": {"magnetic_order": "antiferromagnetic", "kind_of_order_is_decided_in_this_method": true, "net_moment_μB_per_formula_unit": 0.0, "site_moments_μB": {"Mn": [4.49, -4.49]}, "with_spin_orbit": {"sizes_of_spin_moments_μB": {"Mn": 4.49}}, "without_it_on_the_same_k_points": {"sizes_of_spin_moments_μB": {"Mn": 4.49}}, "list_of_orders": [{"order": "the ground state's order (spins opposed in 2/3 of the Mn–Mn pairs at 6.69 Å and 1/3 at 7.27 Å)", "energy_meV_per_magnetic_atom": -0.9}, {"order": "spins opposed in none of the Mn–Mn pairs at 6.69 Å and all at 7.27 Å", "energy_meV_per_magnetic_atom": -0.7}, {"order": "spins opposed in 2/3 of the Mn–Mn pairs at 6.69 Å and half at 7.27 Å", "energy_meV_per_magnetic_atom": -0.6}, {"order": "spins opposed in none of the Mn–Mn pairs at 6.69 Å and half at 7.27 Å", "energy_meV_per_magnetic_atom": -0.4}, {"order": "parallel spins", "energy_meV_per_magnetic_atom": 0}]}, "structure": {"cell": {"a": 6.685, "c": 12.315}, "sites": [["Pb", "2b", 0, 0, 0], ["Hg", "2c", "1/3", "2/3", 0.25], ["Mn", "2d", "2/3", "1/3", 0.25], ["Cl", "12i", 0.015, 0.3664, 0.6309]], "relaxed_in": "r²SCAN+U+rVV10 (U = 1.7 eV on Mn)", "starting_structure": "a calculated one from the Alexandria database"}, "ground_state": {"method": "r²SCAN+U+rVV10", "program": "dft", "energy_above_hull_meV_per_atom": 38}, "notes_on_the_results": {"notes": ["By their coarse meshes of k-points, the list's energies can be several meV off.", "The lowest orders that were compared lie within 1 meV per magnetic atom of each other, so in this method the crystal would order only below about 10 K, if at all, unless other pairs of spins couple more strongly.", "Spins are opposed in 2/3 of the Mn–Mn pairs at 6.69 Å and in 1/3 at 7.27 Å. The spins form (100) layers 1.9 to 3.9 Å apart, two up and two down. With its spins parallel, the net moment is 5.00 μB per formula unit, which counts the spin outside the spheres too.", "This is the lowest state found from six collinear starts. The list's distances and energies, per Mn, are from rougher runs with fewer k-points, on the structure relaxed from parallel spins. With the full k-points, and relaxed only where that promised a gain, this state lies 0.9 meV per Mn below parallel spins. Relaxing this order promised next to no gain, so its structure is the one to which the parallel start relaxed. The list leaves out further states, from −0.3 up.", "The ground state's band edges weren't searched for again with spin–orbit coupling, so its gap with that may be too wide."]}}